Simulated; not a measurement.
{"material": "amorphous SiO₂/largely crystalline HfO₂ with an oxide layer of 75% Y and 25% Sr", "family": "dipole layers between amorphous silica and largely crystalline hafnia", "design": {"dopant": "Sr", "codopant": "Y", "share": 75}, "added_cations_1e14_per_cm2": {"Sr": 1.81, "Y": 5.44}, "method": "Learned potentials made this structure. NEP89 quenched the two films, and PET-MAD relaxed them, and then, with every mass set to 25 u, melted the middle of the stack at 5000 K, held it at 3200 K for 4.5 ps, cooled it to 1400 K in 9 ps and then to 100 K, and relaxed it. r²SCAN at 500 eV (PAW, Γ point, dipole correction) then relaxed it for up to 12 steps, towards 0.12 eV/Å. Atoms tagged 0 stayed where the potentials put them, and those tagged 2 moved as one body. The undoped stacks' and crystalline oxides' values were calculated beforehand in the DFT code, with the same PAW files. A threshold shift is the vacuum step of a blank, which is the same stack with a layer of HfO₂, less this stack's.", "check_against_measurements": "This method missed its check: for six elements, differences between mean shifts were 0.32 V off, where 0.25 was allowed and predicting no change gives 0.44. That supports a large change's direction, and not its size. The other quantities are unchecked. Measured with Sr alone, in other stacks: the most negative of five caps of unknown dose (Kirsch et al., Applied Physics Letters, 2008), whose shifts were 0.25 to 0.6 V in size (Sivasubramani et al., VLSI Symposium 2007). Measured with Y alone, in other stacks: −0.14 V for 0.1 nm of its oxide, and −0.22 V for 0.7 nm (Zheng et al., IEEE Transactions on Electron Devices, 2022).", "limits": "There is no silicon channel, gate metal or fixed charge, and the layer was put at the interface by hand. The potentials have no explicit long-range electrostatics. PET-MAD's energies favour large dipoles more than r²SCAN's do, so it probably exaggerates differences between layers. The slab's free faces can set its gap. The melt's height is fixed by an assumed volume for each oxide, which the added thickness mostly repeats.", "note": "This is one small glass. Its step scatters from glass to glass by 0.6 to 1.2 V, depending on the layer, so only the mean of many is a prediction. A state's shares are as the DFT code divides it among the atoms, and another division would give other shares.", "zero_of_the_shifts": "The blank only adds HfO₂ to HfO₂, which should shift nothing, yet its vacuum step lies 0.26 ± 0.05 V from that of the stack with no layer, for an unknown cause. So the zero of these shifts is unsure by about that much, and those from the blank were mostly more negative than the measured ones.", "threshold_shift_of_all_cells_V": {"mean": -0.587, "standard_error": 0.08, "cells": 128, "mean_from_the_stack_with_no_layer": -0.322}, "r2SCAN": {"vacuum_step_hafnia_less_silica_eV": -1.27, "slab_gap_eV": 4.08, "highest_filled_state_shares": {"O": 0.95, "Si": 0.01, "Hf": 0.03, "Y": 0.01, "Sr": 0.0}, "lowest_empty_state_shares": {"O": 0.39, "Si": 0.0, "Hf": 0.6, "Y": 0.0, "Sr": 0.0}, "threshold_shift_V": 0.125, "largest_force_left_eV_per_angstrom": 0.328, "dopants": {"Sr": {"effective_coordination_number": 6.67, "oxygen_bond_angstrom": 2.649, "share_of_its_oxygens_on_Si": 0.62, "share_of_its_oxygens_on_Hf": 0.62}, "Y": {"effective_coordination_number": 5.56, "oxygen_bond_angstrom": 2.271, "share_of_its_oxygens_on_Si": 0.43, "share_of_its_oxygens_on_Hf": 0.71}}, "Si_O_Si_bridges": 41, "oxygens_on_one_Si": 15, "O_O_bonds": 0}, "structure_from_the_learned_potentials": {"cell_angstrom": [10.5, 10.5, 29.0], "elements": "O O O O O O O O O Si O O Si Si O Si Si Si O O O O O O O Si O O O O O Si O O O O O O O O O O Si Si Si O Si O O O Si O O O Si Si O O Si Si Si O Si O Si Si O O Si O Si Si O Hf O O Hf Hf Hf O O Hf Hf O O O O Hf O O O O Hf Hf Hf Hf Hf O O O O Hf Hf O O O Hf O Hf O O O Hf Hf O O Hf O O Hf O Hf O O O Hf Hf O O O O O O Hf O O O O O O O O O O O Y O Sr Y O Y O Y O Sr O O O O Y O O Y", "tags": "0110111011010100010100100010011100100001110011011111110100010000010011112111221212211112112211111122211222221222112122222212122111112212221211111111111111111111111", "positions_angstrom": [[2.528, 2.356, 7.802], [1.784, 6.079, 10.868], [8.781, 9.186, 10.767], [9.384, 2.866, 5.53], [2.62, 1.254, 11.619], [0.619, 4.688, 13.228], [7.635, 3.363, 13.778], [5.701, 1.542, 8.188], [5.08, 1.836, 10.757], [1.901, 7.472, 10.038], [9.777, 0.232, 5.799], [0.28, 7.928, 10.111], [1.121, 2.605, 8.576], [7.14, 9.967, 14.159], [4.651, 5.591, 5.26], [5.046, 5.304, 8.414], [5.757, 1.38, 6.575], [10.029, 9.366, 9.766], [10.267, 6.33, 7.615], [7.03, 4.862, 11.65], [6.161, 8.542, 7.917], [0.676, 4.146, 8.42], [7.165, 7.052, 15.647], [8.3, 8.687, 6.248], [2.06, 7.514, 8.4], [2.782, 2.344, 6.184], [7.179, 0.524, 10.056], [6.246, 7.569, 5.474], [6.214, 5.723, 7.382], [7.162, 0.898, 14.909], [2.918, 8.433, 10.861], [0.844, 4.762, 14.812], [2.756, 3.814, 5.496], [6.211, 10.37, 6.1], [7.462, 3.026, 9.815], [10.495, 1.789, 7.735], [9.468, 9.701, 8.254], [2.093, 6.323, 6.091], [4.251, 1.66, 5.962], [6.214, 8.599, 10.535], [0.988, 2.425, 10.167], [7.198, 6.392, 9.58], [6.706, 8.83, 6.42], [8.045, 3.649, 6.116], [7.273, 9.738, 10.986], [2.288, 9.145, 13.377], [3.29, 5.213, 6.078], [4.296, 7.483, 13.017], [0.636, 10.433, 10.242], [4.7, 6.753, 9.171], [4.195, 1.23, 11.998], [5.599, 4.366, 9.552], [7.194, 10.085, 12.558], [0.144, 1.103, 12.54], [1.117, 7.121, 7.129], [7.264, 4.703, 10.048], [1.428, 1.684, 5.535], [7.371, 4.934, 5.288], [9.78, 4.975, 8.381], [1.055, 1.187, 11.225], [6.162, 5.963, 5.777], [6.855, 2.518, 6.139], [9.676, 9.382, 6.683], [8.59, 4.231, 7.556], [10.389, 1.69, 6.103], [6.109, 7.58, 9.272], [3.717, 4.89, 7.608], [0.492, 8.458, 6.438], [7.206, 4.819, 13.24], [9.115, 5.014, 9.899], [6.32, 1.849, 9.685], [3.495, 8.808, 12.382], [3.563, 9.108, 23.74], [3.743, 4.284, 18.078], [0.079, 0.178, 20.11], [3.766, 8.032, 19.578], [1.814, 2.708, 23.31], [1.815, 7.956, 23.308], [0.06, 9.743, 17.27], [7.066, 6.667, 23.676], [2.163, 3.124, 18.496], [3.563, 5.292, 22.21], [5.314, 7.956, 23.308], [7.094, 0.19, 20.135], [0.024, 5.945, 15.694], [3.495, 5.479, 20.012], [5.35, 5.701, 17.987], [0.068, 0.043, 22.209], [6.934, 7.912, 19.223], [5.286, 0.262, 17.926], [0.062, 3.858, 23.734], [5.313, 9.423, 21.92], [1.585, 1.526, 19.574], [5.512, 1.37, 19.562], [5.411, 6.778, 19.656], [1.908, 7.075, 16.221], [6.844, 4.126, 18.049], [7.014, 5.448, 20.091], [0.065, 6.669, 23.676], [3.565, 1.418, 23.682], [1.815, 4.172, 21.918], [9.068, 7.219, 14.863], [5.328, 7.231, 14.822], [8.816, 9.427, 21.916], [1.816, 1.445, 21.728], [8.817, 6.698, 21.722], [8.814, 2.706, 23.303], [0.065, 9.11, 23.734], [8.821, 1.242, 19.574], [7.061, 3.856, 23.729], [5.311, 1.444, 21.722], [7.065, 1.417, 23.673], [8.677, 6.783, 19.393], [2.027, 6.837, 19.571], [5.314, 6.695, 21.725], [1.653, 8.197, 18.011], [5.312, 2.706, 23.303], [8.814, 4.175, 21.915], [8.82, 1.447, 21.72], [0.064, 5.292, 22.208], [1.817, 6.694, 21.725], [7.064, 0.04, 22.207], [8.94, 0.358, 17.806], [3.564, 3.859, 23.736], [0.466, 8.42, 15.706], [7.063, 5.292, 22.208], [3.564, 0.041, 22.214], [9.372, 8.139, 18.078], [5.76, 5.233, 13.96], [4.867, 3.579, 16.632], [3.828, 7.69, 16.125], [2.064, 5.696, 17.785], [1.817, 9.42, 21.916], [8.816, 7.959, 23.304], [7.327, 2.553, 19.191], [3.564, 6.667, 23.68], [0.064, 1.417, 23.68], [5.312, 4.173, 21.914], [8.61, 5.245, 18.1], [7.065, 9.108, 23.733], [7.638, 3.208, 16.494], [0.375, 3.496, 15.733], [4.97, 3.256, 19.218], [0.155, 5.914, 19.84], [4.466, 2.204, 13.268], [10.172, 6.082, 11.769], [8.423, 5.868, 13.495], [7.159, 9.297, 17.261], [5.816, 2.723, 14.919], [4.473, 10.126, 12.226], [0.306, 9.758, 13.778], [1.655, 0.349, 17.938], [9.087, 2.17, 15.202], [8.493, 9.203, 14.687], [3.376, 5.069, 12.507], [10.289, 2.649, 19.303], [2.366, 5.39, 15.005], [10.13, 7.689, 13.201], [5.856, 9.148, 14.709], [3.47, 9.64, 18.159], [3.512, 0.55, 19.973], [10.418, 0.456, 15.622], [0.173, 4.307, 17.966]]}, "structure_after_r2SCAN": {"cell_angstrom": [10.5, 10.5, 29.0], "elements": "O O O O O O O O O Si O O Si Si O Si Si Si O O O O O O O Si O O O O O Si O O O O O O O O O O Si Si Si O Si O O O Si O O O Si Si O O Si Si Si O Si O Si Si O O Si O Si Si O Hf O O Hf Hf Hf O O Hf Hf O O O O Hf O O O O Hf Hf Hf Hf Hf O O O O Hf Hf O O O Hf O Hf O O O Hf Hf O O Hf O O Hf O Hf O O O Hf Hf O O O O O O Hf O O O O O O O O O O O Y O Sr Y O Y O Y O Sr O O O O Y O O Y", "tags": "0110111011010100010100100010011100100001110011011111110100010000010011112111221212211112112211111122211222221222112122222212122111112212221211111111111111111111111", "positions_angstrom": [[2.528, 2.356, 7.802], [1.995, 5.963, 10.681], [8.838, 9.167, 10.767], [9.384, 2.866, 5.53], [2.608, 1.118, 11.701], [0.992, 4.297, 12.876], [7.724, 3.066, 13.252], [5.701, 1.542, 8.188], [5.096, 1.6, 10.72], [1.973, 7.43, 10.032], [9.777, 0.232, 5.799], [0.356, 7.908, 10.082], [1.121, 2.605, 8.576], [7.442, 9.834, 13.839], [4.651, 5.591, 5.26], [5.046, 5.304, 8.414], [5.757, 1.38, 6.575], [10.079, 9.326, 9.752], [10.267, 6.33, 7.615], [6.92, 4.964, 11.592], [6.161, 8.542, 7.917], [0.676, 4.146, 8.42], [7.633, 7.059, 15.436], [8.3, 8.687, 6.248], [2.06, 7.514, 8.4], [2.782, 2.344, 6.184], [7.294, 0.483, 9.835], [6.246, 7.569, 5.474], [6.214, 5.723, 7.382], [7.73, 0.674, 14.708], [2.924, 8.359, 10.997], [1.366, 4.602, 14.393], [2.756, 3.814, 5.496], [6.211, 10.37, 6.1], [7.416, 3.019, 9.841], [10.495, 1.789, 7.735], [9.468, 9.701, 8.254], [2.093, 6.323, 6.091], [4.251, 1.66, 5.962], [6.258, 8.597, 10.491], [1.063, 2.428, 10.161], [7.222, 6.369, 9.502], [6.706, 8.83, 6.42], [8.045, 3.649, 6.116], [7.332, 9.755, 10.843], [2.509, 8.54, 13.63], [3.29, 5.213, 6.078], [4.676, 7.332, 12.927], [0.661, 10.4, 10.311], [4.716, 6.75, 9.191], [4.22, 1.084, 12.02], [5.549, 4.362, 9.574], [7.093, 10.294, 12.332], [0.078, 1.205, 12.478], [1.117, 7.121, 7.129], [7.261, 4.704, 10.021], [1.428, 1.684, 5.535], [7.371, 4.934, 5.288], [9.78, 4.975, 8.381], [1.068, 1.216, 11.223], [6.162, 5.963, 5.777], [6.855, 2.518, 6.139], [9.676, 9.382, 6.683], [8.59, 4.231, 7.556], [10.389, 1.69, 6.103], [6.135, 7.569, 9.247], [3.717, 4.89, 7.608], [0.492, 8.458, 6.438], [7.431, 4.646, 13.103], [9.1, 4.957, 9.882], [6.344, 1.784, 9.665], [3.683, 8.545, 12.478], [3.938, 9.269, 22.979], [4.11, 4.456, 17.43], [0.454, 0.325, 19.327], [4.148, 8.217, 18.816], [2.189, 2.868, 22.548], [2.19, 8.117, 22.546], [0.43, 9.857, 16.773], [7.441, 6.828, 22.915], [2.568, 3.276, 17.794], [3.938, 5.453, 21.448], [5.689, 8.116, 22.547], [7.452, 0.395, 19.334], [0.51, 5.804, 15.212], [3.894, 5.673, 19.268], [5.697, 5.969, 17.091], [0.443, 0.204, 21.448], [7.269, 8.072, 18.637], [5.607, 0.646, 17.069], [0.437, 4.019, 22.972], [5.688, 9.584, 21.159], [2.0, 1.662, 18.826], [5.843, 1.619, 18.82], [5.744, 6.927, 18.894], [2.239, 7.258, 15.419], [7.26, 4.325, 17.275], [7.349, 5.585, 19.316], [0.44, 6.83, 22.915], [3.94, 1.579, 22.921], [2.19, 4.333, 21.157], [9.429, 7.043, 14.558], [5.727, 7.077, 14.83], [9.192, 9.588, 21.155], [2.191, 1.606, 20.967], [9.192, 6.858, 20.961], [9.189, 2.866, 22.541], [0.44, 9.271, 22.973], [9.199, 1.53, 18.851], [7.436, 4.017, 22.968], [5.686, 1.605, 20.961], [7.44, 1.578, 22.912], [9.027, 6.93, 18.757], [2.396, 7.042, 18.807], [5.689, 6.856, 20.963], [1.986, 8.392, 17.3], [5.688, 2.867, 22.542], [9.189, 4.336, 21.154], [9.195, 1.608, 20.959], [0.439, 5.452, 21.446], [2.192, 6.855, 20.963], [7.44, 0.201, 21.446], [9.383, 0.662, 17.102], [3.939, 4.02, 22.974], [0.458, 8.314, 15.298], [7.438, 5.453, 21.446], [3.939, 0.202, 21.452], [9.714, 8.425, 17.684], [6.135, 5.179, 13.958], [5.414, 3.625, 16.18], [4.144, 7.895, 15.823], [2.463, 5.883, 17.112], [2.192, 9.581, 21.155], [9.191, 8.12, 22.543], [7.662, 2.786, 18.486], [3.939, 6.828, 22.918], [0.44, 1.578, 22.918], [5.687, 4.334, 21.152], [9.028, 5.47, 17.368], [7.44, 9.269, 22.972], [8.143, 3.302, 15.852], [0.913, 3.357, 15.336], [5.275, 3.502, 18.675], [0.527, 6.07, 19.162], [4.604, 2.085, 13.219], [10.476, 5.694, 11.606], [8.796, 5.5, 13.329], [7.563, 9.612, 16.872], [6.209, 2.312, 14.727], [4.409, 9.997, 12.385], [0.459, 9.516, 13.302], [2.093, 0.513, 17.193], [9.622, 2.102, 14.515], [8.805, 8.954, 13.889], [4.107, 4.994, 12.12], [10.718, 2.861, 18.722], [2.832, 5.377, 14.459], [10.534, 7.36, 12.864], [6.235, 9.041, 14.561], [3.887, 9.775, 17.306], [3.912, 0.689, 19.232], [10.817, 0.323, 14.999], [0.569, 4.491, 17.337]]}, "run_times": ["melt and quench of 2 cells with the learned potential PET-MAD, 64 runs (163 atoms): 2,223 to 6,086 s each on 4 vCPUs (AMD EPYC, Intel Xeon).", "r²SCAN relaxation, 128 runs (163 atoms): 107 to 1,267 s each on 16 vCPUs (AMD EPYC, Intel Xeon).", "HSE06 single point, 4 runs (163 atoms): 440 to 743 s each on 16 vCPUs (AMD EPYC)."]}